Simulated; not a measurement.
{"formula": "Sc5Te2", "space_group": "Cmcm", "property": "surface energy and work function", "of": {"face": "(0 1 0)", "terminations": ["Sc, with Te at 0.65 Å and 2 Sc at 2.84 Å beneath it as cut", "Sc, with Te at 0.66 Å and 2 Sc at 2.90 Å beneath it as cut"]}, "method": {"name": "r²SCAN on a slab", "program": "dft", "known_error": "In our r²SCAN tests on four faces of Fe and Ni, work functions were 0.25 to 1.0 eV too low, and Fe's mean surface energy matched measurement; other magnets' are untested."}, "notes": ["The slab was started in the crystal's magnetic order, and no other was tried at the face.", "The surface stress is rough: in our test on one face of a metal, it went from 0.8 to 1.9 N/m with the mesh and the thickness.", "The moments are sizes, for each element's outermost atoms, however deep those lie. Each is within a sphere whose radius is about 0.4 of its atom's shortest bond, so a change in that bond at the face changes the value by that alone.", "The slab's two sides differ, so its energy and stress are their means, and any pair of numbers is in the order of the terminations.", "The slab is bare and stoichiometric. A learned potential (PET-OMat) chose its cut and starting positions, from which r²SCAN relaxed it, with its middle held. A reconstruction may have been missed, and no other thickness was tried.", "The values leave out spin–orbit coupling.", "The remaining notes are on the crystal's structure and ground state.", "r²SCAN can give a metal moments that are too large, or that the real one lacks, and can choose the wrong order."], "caution": "The crystal's structure or ground state is in some doubt; see the notes after the results.", "structure": {"cell": {"a": 4.194, "b": 36.969, "c": 4.165}, "sites": [["Sc", "4c", 0, 0.0326, 0.25], ["Sc", "4c", 0, 0.2499, 0.25], ["Sc", "4c", 0, 0.4654, 0.25], ["Sc", "4c", 0, 0.612, 0.25], ["Sc", "4c", 0, 0.8267, 0.25], ["Te", "4c", 0, 0.6907, 0.25], ["Te", "4c", 0, 0.9059, 0.25]], "relaxed_in": "r²SCAN", "starting_structure": "a calculated one from the Alexandria database", "slab": {"atoms": 14, "thickness_A": 18.5, "surface_cell": {"a": 4.17, "b": 4.19, "gamma": 90.0}}}, "values": {"mean_surface_energy_J_per_m2": 0.94, "work_function_eV": [2.48, 2.4], "mean_tensile_surface_stress_averaged_over_directions_N_per_m": -1.4, "outer_atoms_move_out_from_slab_middle_A": [{"Sc": -0.37}, {"Sc": -0.36}], "moment_within_spheres_of_topmost_atoms_μB": [{"Sc": 0.46}, {"Sc": 0.54}], "their_moment_within_spheres_in_the_crystal_μB": [{"Sc": 0.01}, {"Sc": 0.0}]}, "ground_state": {"method": "r²SCAN", "program": "dft", "energy_above_hull_meV_per_atom": 47, "magnetic_order": "ferromagnetic", "kind_of_order_is_decided_in_this_method": false}, "notes_on_the_results": {"notes": ["The cut breaks 22.9 Sc–Sc (3.72 Å) and 11.4 Sc–Te (2.91 to 2.93 Å) bonds per nm², for the two new faces together.", "The remaining notes are on the crystal's structure and ground state.", "The magnetic order is undecided, since the lowest states are too close to rank with confidence."]}, "run_times": {"this_property": ["The learned potential PET-OMat, first guess at the structure, which DFT may not use (14 atoms): 15 s on 4 vCPUs (Intel Xeon).", "The learned potential PET-OMat, screening and relaxations of candidate slabs, 4 runs: from 26 s (at most 96 atoms, 1 face) to 3.2 min (at most 96 atoms, 14 faces) on 16 vCPUs, summing to 5.5 min.", "r²SCAN relaxation in a fixed cell (14 atoms, 81 k-points, spin-polarised, cell with vacuum, 5 steps): 1.8 min on 4 vCPUs (AMD EPYC 9R45).", "r²SCAN relaxation in a fixed cell, 4 runs (42 atoms, 18 k-points, spin-polarised, cell with vacuum): from 4.2 min (5 steps) to 19 min (6 steps) on 16 vCPUs (Intel Xeon), summing to 41 min.", "r²SCAN single point, 3 runs (14 atoms, spin-polarised): from 3.5 min to 6.1 min (both of those: 624 k-points) on 4 vCPUs, summing to 14 min.", "r²SCAN single point (14 atoms, 676 k-points, spin-polarised): 6 s on one H100 GPU.", "r²SCAN single point, 4 runs (42 atoms, 39 k-points, spin-polarised, cell with vacuum): 3.1 to 8.0 min each on 16 vCPUs, summing to 22 min.", "Together these used 19 vCPU-hours and 6 s of an H100.", "These runs were for 5 cuts of its faces together."]}}